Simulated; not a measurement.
{"formula": "PdB2O4", "space_group": "I-42d", "property": "lattice thermal conductivity", "of": {"temperature_K": 300}, "method": {"name": "the phonons' Boltzmann equation with three-phonon, four-phonon and isotope scattering, and wave-like tunnelling between branches, on forces from r²SCAN", "program": "The DFT code, phono3py 4.13 and FourPhonon 1.3, with our own scripts for the force constants", "known_error": "Our test against measurement left out runs that failed such a check."}, "notes": ["The crystal is taken as perfectly ordered, and any mixing of its elements on one kind of site, as in a solid solution, would usually lower the conductivity, and greatly if their masses differ widely.", "An element's sites are numbered in the order in which the structure lists them.", "Wavevectors q are in the reciprocal axes of the conventional cell.", "The remaining notes are on the crystal's structure and ground state.", "In our tests on compounds of Rh, Ir, Pd, Pt or Au with oxygen or a halogen, the gap in r²SCAN was typically 30 to 50% narrower than HSE06's, which may itself be too wide."], "caution": "Some of these results are doubtful; see the notes after them.", "values": {"conductivity_W_per_m_K": null}, "structure": {"cell": {"a": 11.685, "c": 5.709}, "sites": [["Pd", "4a", 0, 0, 0], ["Pd", "8d", 0.4196, 0.25, 0.125], ["B", "8d", 0.9992, 0.25, 0.125], ["B", "16e", 0.1483, 0.6846, 0.4465], ["O", "8d", 0.2487, 0.25, 0.125], ["O", "8d", 0.5893, 0.25, 0.125], ["O", "16e", 0.0698, 0.6625, 0.248], ["O", "16e", 0.0736, 0.1872, 0.2913]], "relaxed_in": "r²SCAN", "starting_structure": "a measured one from the Crystallography Open Database"}, "ground_state": {"method": "r²SCAN", "program": "dft", "energy_above_hull_meV_per_atom": 0, "magnetic_order": "none"}, "notes_on_the_results": {"notes": ["The conductivity isn't settled, since the mesh of phonons is too coarse for it.", "The solution itself came to 36.9 W/(m K), as a mean over directions. That and the figures below may be far off, and count as no values. The force constants were fitted to the forces in 36 randomly displaced supercells, with Born charges found by perturbation theory with r²SCAN.", "By direction, the solution came to 34.0 W/(m K) in the plane of a and b, and 42.8 along c.", "The heat capacity is 2.35 MJ/(m³ K). In displacements as large as classical thermal motion's, the cubic forces are 10% of the harmonic ones. The strongest bonds set that figure, which says little of a loosely held atom. Over all the modes, most of which carry little heat, the phonons' widths are on average 0.4% of their frequencies. Four-phonon collisions make 2% of the scattering of those that carry the heat.", "Half of the heat is carried by phonons below 72 cm⁻¹, and nine tenths below 159, in a spectrum that reaches 1182. Half is carried by free paths of over 420 nm, in modes that hold 0.40% of the heat capacity. Half is carried by phonons that are faster than 4.4 km/s, and half by those that live longer than 82 ps. These medians follow whichever modes still carry the heat, so more scattering can raise them.", "By frequency, 27% of the heat is carried below 50 cm⁻¹, and from there, in steps of 25 cm⁻¹, the shares are 24, 30, 7, 1, 4, 2 and 1%, with 5% above 225. By branch, counted from the lowest at each wavevector, the first 6 carry 37, 32, 17, 2, 1 and 0%, and the other 120 together 12%.", "These are the 8 modes with the largest shares of the heat on this mesh of 126 wavevectors, each with its number of equivalent wavevectors, its frequency, speed and lifetime, and their joint share: branch 1 at q = (1/3, 0, 0), ×4, 40 cm⁻¹, 4.2 km/s, 270 ps, 8.9%; branch 2 at q = (1/3, 0, 0), ×4, 46 cm⁻¹, 4.5 km/s, 230 ps, 8.7%; branch 1 at q = (1/3, 0, 1/7), ×8, 57 cm⁻¹, 4.4 km/s, 130 ps, 7.5%; branch 3 at q = (1/3, 0, 0), ×4, 83 cm⁻¹, 7.5 km/s, 63 ps, 6.4%; branch 2 at q = (1/3, 0, 1/7), ×8, 66 cm⁻¹, 4.8 km/s, 86 ps, 5.7%; branch 1 at q = (0, 0, 1/7), ×2, 40 cm⁻¹, 4.7 km/s, 280 ps, 4.7%; branch 2 at q = (0, 0, 1/7), ×2, 40 cm⁻¹, 4.7 km/s, 280 ps, 4.7%; branch 3 at q = (1/3, 0, 1/7), ×8, 99 cm⁻¹, 5.9 km/s, 46 ps, 4.6%. The modes nearest Γ also stand for the longer waves that the mesh misses, so their shares, and those of the lowest frequencies, depend on the mesh.", "It would be 2% higher without four-phonon scattering, 6% higher with one isotope of each element, and 3% higher by relaxation times. Tunnelling between modes gives 2% of it, or 0.63 W/(m K), which is left out of the shares of the heat above. Our own correction for the longest sound waves, which phono3py's mesh samples poorly, gives 25% of the conductivity. In grains of 100 nm, whose walls scatter every phonon, it is 9.80 W/(m K), or 27% as much. That includes 0.61 W/(m K) of tunnelling, which was calculated again with the walls' scattering added to the modes' widths. Of the heat in those grains, tunnelling aside, half is carried below 111 cm⁻¹ and nine tenths below 345, and the lowest three branches carry 55%. With tunnelling, the conductivity within such a grain is 8.54 W/(m K) along a, 8.54 along b and 12.3 along c.", "By the fitted force constants, the lowest optical mode at Γ is 107 cm⁻¹, moving the atoms mostly perpendicular to c, with 80% of its kinetic energy on Pd (78% on Pd2) and 17% on O; and the lowest mode of the waves that double the cell, at q = (1/2, 1/2, 0), is 94 cm⁻¹, moving the atoms mostly along c, with 62% of its kinetic energy on Pd (39% on Pd2 and 23% on Pd1) and 29% on O. A mode can be low because its atoms are heavy, so these shares needn't show which atom is held most loosely.", "A separate calculation of its harmonic spectrum, by frozen waves, found no imaginary mode at its own wavevectors."]}, "run_times": {"this_property": ["Drawing of randomly displaced supercells: 5 s on 4 vCPUs (AMD EPYC).", "r²SCAN single point, 40 runs: from 17 s (168 atoms, 3 k-points) to 73 s (210 atoms, 2×2×2 k-mesh) on 16 vCPUs (AMD EPYC), summing to 23 min.", "r²SCAN DFPT permittivity and Born charges with their ground state (42 atoms, 81 k-points, further k-points of its own for the field's response): 57 s on 16 vCPUs (AMD EPYC).", "phono3py and FourPhonon, phonon Boltzmann transport with three-phonon scattering and randomly sampled four-phonon processes, after a fit of force constants to given forces (42 atoms, 126 three-phonon q-points): 8.5 min on 16 vCPUs (AMD EPYC).", "Together these used 8.7 vCPU-hours."]}}